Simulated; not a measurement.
{"formula": "Ba2HfTiN4", "space_group": "P4mm", "property": "dielectric response", "method": {"name": "r²SCAN perturbation theory, at 0 K", "program": "dft"}, "notes": ["In our tests on crystals that have gaps under 1.5 eV and no Pb or Bi, the electronic permittivity was up to 40% off.", "The indices and the reflectance, at normal incidence, hold well below the gap and above the vibrations, and the polarisability is by Clausius and Mossotti's relation. A single permittivity is a mean over directions, and the single index and the reflectance follow from the mean electronic permittivity. The principal indices are listed lowest first, and the birefringence is their spread.", "Tensors have x along a and y in the plane of a and b, and a Born tensor is that of the atom at its site's listed position, with a row for each direction of the field. An element's sites are numbered in the structure's order.", "The listed frequencies are harmonic, at Γ and transverse, with each degenerate set given once. Stability away from Γ wasn't calculated.", "The static permittivity is for a cell that keeps its shape, so it leaves out any part from a piezoelectric strain.", "The values leave out spin–orbit coupling.", "The remaining notes are on the crystal's structure and ground state.", "The gap in r²SCAN is typically 20 to 30% too narrow, by our tests."], "caution": "Some of these results are doubtful; see the notes after them.", "values": {"static_permittivity": 29.4, "electronic_permittivity": 7.03, "ionic_permittivity": 22.4, "refractive_index": 2.65, "principal_refractive_indices": [2.569, 2.693, 2.693], "birefringence": 0.123, "reflectance_below_the_gap": 0.205, "electronic_polarisability_Å3_per_formula_unit": 21.6, "static_permittivity_tensor": [[33.5, 0, 0], [0, 33.5, 0], [0, 0, 21.3]], "electronic_permittivity_tensor": [[7.25, 0, 0], [0, 7.25, 0], [0, 0, 6.6]], "born_charges_e": [{"site": "Ba1", "mean": 2.84, "tensor": [[2.74, 0, 0], [0, 2.74, 0], [0, 0, 3.04]]}, {"site": "Ba2", "mean": 2.9, "tensor": [[2.82, 0, 0], [0, 2.82, 0], [0, 0, 3.07]]}, {"site": "Hf", "mean": 3.97, "tensor": [[4.34, 0, 0], [0, 4.34, 0], [0, 0, 3.23]]}, {"site": "Ti", "mean": 4.16, "tensor": [[4.86, 0, 0], [0, 4.86, 0], [0, 0, 2.77]]}, {"site": "N1", "mean": -3.35, "tensor": [[-2.75, 0, 0], [0, -2.75, 0], [0, 0, -4.54]]}, {"site": "N2", "mean": -3.07, "tensor": [[-2.4, 0, 0], [0, -2.4, 0], [0, 0, -4.41]]}, {"site": "N3", "mean": -3.73, "tensor": [[-4.61, 0, 0], [0, -4.99, 0], [0, 0, -1.59]]}], "infrared_active_frequencies_cm-1": [80, 87, 104, 117, 200, 234, 240, 322, 355, 504, 612, 634, 784], "permittivity_that_each_adds": [0.04, 7.96, 3.5, 0.21, 0.04, 1.09, 0.25, 0.09, 8.17, 0.16, 0.12, 0.66, 0.11], "other_optical_frequencies_cm-1": [331], "highest_polar_longitudinal_frequency_cm-1": 825}, "structure": {"cell": {"a": 4.055, "c": 8.242}, "sites": [["Ba", "1a", 0, 0, 0], ["Ba", "1b", 0.5, 0.5, 0.3194], ["Hf", "1a", 0, 0, 0.5911], ["Ti", "1b", 0.5, 0.5, 0.7571], ["N", "1a", 0, 0, 0.3499], ["N", "1b", 0.5, 0.5, 0.976], ["N", "2c", 0.5, 0, 0.6834]], "relaxed_in": "r²SCAN", "starting_structure": "a calculated one from the Open Quantum Materials Database"}, "ground_state": {"method": "r²SCAN", "program": "dft", "energy_above_hull_meV_per_atom": 6, "magnetic_order": "none"}, "notes_on_the_results": {"notes": ["The k-mesh may be coarse for the vibrations. It wasn't refined further, since a small error in their forces would change the static permittivity by under 4%.", "The least direct gap is only 1.22 eV in r²SCAN, whose gaps are usually too narrow, so the electronic permittivity and the figures that grow with it may be too large. In our tests r²SCAN's ε∞ was 7% above measurement in GaAs, but 29% in Cu₂O, whose band edge has d states.", "Of the 22.4 that the ions add to the mean permittivity, 8.17 comes from the vibration at 355 cm⁻¹ (kinetic energy 81% N and 13% Ti), 7.96 from that at 87 cm⁻¹ (49% Ba and 39% Hf) and 3.50 from that at 104 cm⁻¹ (53% Ba, 28% Hf and 14% N). The polar vibrations' mean frequency, weighted by what each adds and taken over inverse squares, is 123 cm⁻¹.", "The lowest optical vibration's kinetic energy is 97% Ba, and the highest one's 79% N and 20% Ti."], "on_the_method": {"known_error": "In our tests against measurements, in r²SCAN, electronic permittivities over 5, in transition metals' compounds, were typically 16% too high (12 crystals), and static ones from 20 to 40 were 16% off (20, mostly measured at room temperature)."}}, "run_times": {"this_property": ["r²SCAN DFPT Γ-point phonons, permittivity and Born charges with their ground state (8 atoms, 192 k-points, further k-points of its own for the field's response): 38 s on 16 vCPUs (AMD EPYC)."]}}